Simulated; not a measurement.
{"formula": "LaZnPO", "space_group": "P4/nmm", "property": "point defect", "of": {"defect": "interstitial H"}, "method": {"name": "r²SCAN supercell at one k-point, searched from several starting structures in PBEsol, corrected for its size, and set against HSE06's band edges", "program": "VASP 6.6.1, with our DFT code for the band edges and the permittivity, and pydefect 0.10.1 for the correction", "known_error": "Hydrogen's levels were 0.07 eV from measured ones on average in eight semiconductors; formation energies were 0.5 eV off for Schottky and Frenkel pairs, nearly all in halides, and a like calculation of neutral oxygen vacancies was 0.8 eV off."}, "notes": ["Charges from +1 to −1 were calculated, in a supercell of 64 atoms whose images lie 11.4 Å apart. There, at one mean-value k-point, away from Γ, VASP relaxed eleven defect structures with PBEsol, and then, with r²SCAN, the best at each charge that the defect held. A relaxation stops, often at its first step in the second functional, once it is predicted to gain under 4 meV more in the first or 8 meV in the second, and that gain is counted. One that runs out of steps may have up to 50 meV left. The size correction (after Kumagai and Oba) uses a static permittivity of 19 to 26 by axis.", "H₂ is taken as no richer than at 1000 K and 1 bar, and all else is at 0 K. Steam and hydrogen's other gaseous compounds are counted only as solids at 0 K, so in a crystal that hydrogen reduces easily the true formation energy is higher.", "Only its likeliest places were calculated, so a lower one may have been missed. Only the nearest neighbours are listed, so longer bonds may be left out."], "caution": "Some of these results are doubtful; see the notes after them.", "structure": {"origin_choice": 2, "cell": {"a": 4.028, "c": 8.94}, "sites": [["La", "2c", 0.25, 0.25, 0.3608], ["Zn", "2a", 0.75, 0.25, 0], ["P", "2c", 0.25, 0.25, 0.8388], ["O", "2b", 0.75, 0.25, 0.5]], "relaxed_in": "r²SCAN", "starting_structure": "a calculated one from the Materials Project"}, "values": {"host_band_gap_eV": 1.43, "stable_charges": [1, -1], "transition_levels": [{"charges": "+1/-1", "above_valence_band_eV": 1.29, "below_conduction_band_eV": 0.14}], "formation_energy_with_fermi_level_at_valence_band_top_eV": {"+1": 0.65, "-1": 3.23}, "formation_energy_with_fermi_level_in_mid_gap_eV": 1.36, "growth_for_these_energies": {"favours_the_defect": "most", "chemical_potentials_from_elements_at_0_K_eV": {"H": -0.71}, "in_equilibrium_with": ["H₂ gas at 1000 K and 1 bar"]}}, "ground_state": {"method": "r²SCAN", "program": "our DFT code", "energy_above_hull_meV_per_atom": 0, "magnetic_order": "none"}, "notes_on_the_results": {"notes": ["Aligned by the mean electrostatic potential, HSE06's valence-band top lies 0.29 eV below r²SCAN's, and its conduction-band bottom 0.22 eV above r²SCAN's, whose gap is 0.93 eV with the supercell's settings. Unless it is said below, a deep level stays put while those edges move, so its depth changes by that edge's shift.", "The level (+1/−1) takes more than one electron at once (negative U), and there the charge 0 lies 0.13 eV higher by a hydrogen-like estimate.", "At a charge of +1, it has 1 P at 1.44 Å. At a charge of −1, it has 4 Zn at 2.16 to 2.19 Å and 1 La at 2.18 Å.", "Much of the conduction-band bottom lies on La, whose 4f levels r²SCAN misplaces, so the defect's levels are less sure than usual.", "The remaining notes are on the crystal's structure and ground state.", "At its size, the gap in r²SCAN is typically 20 to 40% too narrow, by our tests, and can be under half the real one."]}, "run_times": {"this_property": ["Our DFT code, r²SCAN single point (8 atoms, 64 k-points): 7 s on 4 vCPUs (AMD EPYC).", "Our DFT code, HSE06 single point with band energies (8 atoms, 147 k-points, bands at 2 k-points): 52 s on 16 vCPUs (AMD EPYC).", "Our DFT code, r²SCAN single point with band energies (8 atoms, 128 k-points, bands at 4 k-points): 7 s on 4 vCPUs (AMD EPYC).", "Our DFT code, r²SCAN DFPT Γ-point phonons, permittivity and Born charges with their ground state (8 atoms, 144 k-points, 486-point k-mesh for the density and further k-points of its own for the field's response): 33 s on 16 vCPUs (AMD EPYC).", "pydefect, finite-size charge corrections, 11 runs: 2 to 3 s each on 4 vCPUs (AMD EPYC), summing to 24 s.", "Its runs, timed or not, include those on the perfect crystal, and any on an element, but not those behind its hull of competing phases."]}}